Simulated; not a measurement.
{"material": "Al0.75Sc0.25N with Ga on 8.33% of the cation sites, as a (0001) film at +3% biaxial strain", "series": ["Al0.75Sc0.25N with 4 X on cation sites, in a cell of 48 formula units, as a film at +3% strain: the element X changes", "Al0.75Sc0.25N with 4 Ga on cation sites, in a cell of 48 formula units, as a film: the strain changes", "Al0.75Sc0.25N with n Ga on cation sites, in a cell of 48 formula units, as a film at +3% strain: the number n changes"], "method": "Plane-wave PAW DFT in our DFT code, with static nuclei, in a neutral periodic cell of 48 formula units, Al32Sc12Ga4N48. Structures were searched with the learned potential PET-MAD, which also proposed the steps, and relaxed on r²SCAN+rVV10's forces at the k-point (¼, ¼, ¼). Values in r²SCAN, PBEsol and LDA are each relaxed again in that functional, on its own lattice, and HSE06's are single points on the r²SCAN+rVV10 structures. Energies, gaps and charges are taken on four k-points that include Γ, after a search for lower electronic states, which also tries spin in the main method, and in the others if the gap is narrow. A gap is between the last filled and the first empty level there, a defect's included. The smooth cutoff is centred at 570 eV, or 510 eV in HSE06. The film is a bulk cell with no surfaces, whose plane is held at this strain from the same composition's stress-free wurtzite phase (positive is tensile). Its height is free. The cations are in one fixed quasi-random arrangement. Coordinations are Hoppe's effective ones, with their weighted bond lengths. The layered structure is the wurtzite's own cell, relaxed with each column's mean buckling held at zero, so it needn't be a minimum. Two cells' levels are lined up by the mean electrostatic potential at their N atoms. There is no vibrational, surface or interface energy.", "known_errors": ["The checks against measurements give mean differences, for r²SCAN+rVV10 unless another method is named. Our marks were set beforehand. A value's is in brackets, and changes between compositions or stresses have to be within 50% of their size, with 80% going the right way.", "The lattice constant a, against AlScN and GaScN films: 0.8% off on 13 values (mark 1%); the changes are 31% off; 9 of 9 go the right way. This met our marks.", "The ratio c/a, against AlScN, AlBN, GaScN and ZnMgO films: 0.9% off on 20 values (mark 1.5%); the changes are 33% off; 12 of 12 go the right way. This met our marks.", "The HSE06 gap, against AlScN, AlBN, AlYN and ZnMgO films: 12% off on 13 values (mark 10%); the changes are 39% off; 7 of 8 go the right way. This missed our marks.", "The dopant's share past which rock salt is lower than wurtzite, against where it first appears in films: 33% off on 4 values (mark 25%). This missed our marks. It's 49% against 35 to 40% in AlScN, 37% against 58% in ZnMgO, and 19% against 30% in AlCrN.", "Other dopants weren't checked, nor the effects of vacancies or strain.", "VASP's r²SCAN+rVV10 differs by 1% on 7 energies (of 339 meV per formula unit on average).", "In undoped crystals, on 33 energies (of 350 meV per formula unit on average), the differences from the RPA are 3% for r²SCAN+rVV10, 5% for r²SCAN, 9% for PBEsol, 6% for LDA and 4% for HSE06.", "A doped cell's stress-free phases are searched twice, the second time harder. So a lower form may remain.", "Another quasi-random arrangement of the dopants changed 36 energies between phases by 5% on average, and 27 meV per formula unit at most."], "energy_over_the_wurtzite_phase_meV_per_formula_unit": {"layered hexagonal (held flat)": {"r²SCAN+rVV10": 126.2, "r²SCAN": 136.3, "PBEsol": 94.1, "LDA": 88.1, "HSE06": 127.8, "methods_agree_on_the_sign": "yes"}}, "lowest_of_these": {"r²SCAN+rVV10": "wurtzite", "r²SCAN": "wurtzite", "PBEsol": "wurtzite", "LDA": "wurtzite", "HSE06": "wurtzite"}, "changes": {"from": "Al0.75Sc0.25N with Ga on 8.33% of the cation sites, as a (0001) film at 0% biaxial strain", "the layered hexagonal (held flat) phase's energy over the wurtzite phase's, in meV per formula unit": {"r²SCAN+rVV10": -181.3, "r²SCAN": -179.6, "PBEsol": -173.3, "LDA": -178.9, "HSE06": -179.1, "methods_agree_on_the_sign": "yes"}, "the wurtzite phase's gap, in eV": {"r²SCAN+rVV10": -0.64, "r²SCAN": -0.61, "PBEsol": -0.65, "LDA": -0.68, "HSE06": -0.64, "methods_agree_on_the_sign": "yes"}, "the wurtzite phase's last filled and first empty levels, in eV": {"HSE06": [0.46, -0.17]}}, "phases": {"wurtzite": {"search": "PET-MAD relaxed 17 starts, of which 17 kept this phase, and r²SCAN+rVV10 refined 1.", "r²SCAN+rVV10": {"a_A": 3.32, "c_A": 4.857, "c_over_a": 1.463, "mean_u": 0.4054, "least_and_most_buckling_of_a_column_A": [0.21, 0.54], "volume_per_cation_site_A3": 23.18, "by_element": {"Al": {"coordination": 4.0, "bond_A": 1.924, "bader_charge_e": 2.49}, "Ga": {"coordination": 4.0, "bond_A": 1.977, "bader_charge_e": 1.64}, "Sc": {"coordination": 4.1, "bond_A": 2.107, "bader_charge_e": 1.9}, "N": {"coordination": 3.8, "bond_A": 1.959, "bader_charge_e": -2.27}}, "mean_stress_in_the_plane_GPa": 9.1}, "r²SCAN": {"a_A": 3.324, "c_A": 4.877}, "PBEsol": {"a_A": 3.326, "c_A": 4.835}, "LDA": {"a_A": 3.3, "c_A": 4.782}, "gap_eV": {"r²SCAN+rVV10": 3.3, "r²SCAN": 3.36, "PBEsol": 2.81, "LDA": 2.75, "HSE06": 4.18}}, "layered hexagonal (held flat)": {"r²SCAN+rVV10": {"a_A": 3.32, "c_A": 4.373, "c_over_a": 1.317, "mean_u": 0.5, "least_and_most_buckling_of_a_column_A": [0.0, 0.0], "volume_per_cation_site_A3": 20.87, "by_element": {"Al": {"coordination": 4.1, "bond_A": 1.923, "bader_charge_e": 2.52}, "Ga": {"coordination": 3.9, "bond_A": 1.946, "bader_charge_e": 1.7}, "Sc": {"coordination": 4.7, "bond_A": 2.081, "bader_charge_e": 1.87}, "N": {"coordination": 4.2, "bond_A": 1.957, "bader_charge_e": -2.29}}, "mean_stress_in_the_plane_GPa": -10.3}, "r²SCAN": {"a_A": 3.324, "c_A": 4.385}, "PBEsol": {"a_A": 3.326, "c_A": 4.363}, "LDA": {"a_A": 3.3, "c_A": 4.318}, "gap_eV": {"r²SCAN+rVV10": 2.16, "r²SCAN": 2.18, "PBEsol": 1.75, "LDA": 1.7, "HSE06": 2.99}, "last_filled_and_first_empty_levels'_shifts_from_the_wurtzite_phase_eV": {"HSE06": [0.92, -0.27]}}}, "r²SCAN+rVV10_structure_of_the_wurtzite_phase": {"cell_A": [[9.961, 0.0, 0.0], [0.0, 11.502, 0.0], [0.0, 0.0, 9.714]], "fractional_positions": {"Al": "0.9983 0.0040 0.0028; 0.1607 0.2508 0.0043; 0.9984 0.1624 0.2534; 0.1611 0.4113 0.2502; 0.9933 0.0016 0.5038; 0.1519 0.2533 0.5013; 0.9941 0.1678 0.7536; 0.0013 0.5008 0.0026; 0.1556 0.9196 0.2572; 0.9943 0.4977 0.5030; 0.1559 0.7540 0.5098; 0.9894 0.6651 0.7493; 0.1576 0.9209 0.7494; 0.3302 0.1726 0.2629; 0.5028 0.4073 0.2619; 0.5106 0.2468 0.5023; 0.3337 0.4959 0.0108; 0.5018 0.7497 0.9997; 0.5085 0.9210 0.2578; 0.5117 0.7520 0.5051; 0.5043 0.9125 0.7476; 0.8372 0.2453 0.0042; 0.6695 0.1599 0.2575; 0.6747 0.9977 0.5073; 0.8344 0.2494 0.5020; 0.6764 0.1647 0.7493; 0.8396 0.7506 0.0019; 0.8373 0.9200 0.2550; 0.6784 0.5025 0.5033; 0.8336 0.7515 0.5036; 0.6772 0.6720 0.7555; 0.8409 0.9150 0.7505", "Ga": "0.1580 0.4159 0.7549; 0.0027 0.6710 0.2560; 0.8372 0.4157 0.7561; 0.6645 0.5016 0.0008", "Sc": "0.1563 0.7513 0.9847; 0.3297 0.0012 0.0000; 0.5019 0.2524 0.9955; 0.3324 0.9937 0.4837; 0.3271 0.1665 0.7312; 0.5061 0.4192 0.7336; 0.3312 0.6738 0.2407; 0.3264 0.4962 0.4812; 0.3345 0.6682 0.7373; 0.6735 0.9953 0.9881; 0.8349 0.4122 0.2382; 0.6693 0.6704 0.2392", "N": "0.9988 0.0028 0.1995; 0.1622 0.2469 0.2022; 0.9958 0.1636 0.4483; 0.1445 0.4100 0.4433; 0.9969 0.0053 0.6982; 0.1445 0.2539 0.6948; 0.9986 0.1681 0.9501; 0.1654 0.4169 0.9588; 0.0133 0.5069 0.1956; 0.1580 0.7635 0.1995; 0.9978 0.6648 0.4584; 0.1453 0.9118 0.4519; 0.9974 0.5035 0.6985; 0.1479 0.7564 0.7105; 0.9828 0.6556 0.9429; 0.1531 0.9277 0.9436; 0.3316 0.0035 0.2293; 0.5013 0.2439 0.2160; 0.3298 0.1822 0.4638; 0.5184 0.4112 0.4620; 0.3323 0.9837 0.7030; 0.5163 0.2404 0.6997; 0.3199 0.1751 0.9479; 0.4958 0.4273 0.9493; 0.3340 0.4834 0.2167; 0.5004 0.7674 0.1947; 0.3319 0.6845 0.4678; 0.5201 0.9118 0.4529; 0.3204 0.4938 0.6928; 0.5195 0.7523 0.6998; 0.3417 0.6588 0.9668; 0.4983 0.9053 0.9416; 0.6701 0.9994 0.2055; 0.8331 0.2332 0.1993; 0.6719 0.1615 0.4540; 0.8341 0.4144 0.4538; 0.6732 0.9980 0.7075; 0.8345 0.2482 0.6976; 0.6813 0.1713 0.9431; 0.8384 0.4120 0.9641; 0.6521 0.4924 0.2018; 0.8458 0.7613 0.1967; 0.6717 0.6662 0.4536; 0.8347 0.9162 0.4521; 0.6840 0.5129 0.6999; 0.8348 0.7538 0.6987; 0.6710 0.6724 0.9572; 0.8513 0.9088 0.9449"}}, "run_times": ["one phase's search with PET-MAD, and its r²SCAN+rVV10 relaxations in our DFT code, 2 runs (96 atoms): 196 to 245 s each on 8 vCPUs (AMD EPYC).", "one phase's r²SCAN+rVV10 relaxations in our DFT code as a clamped film, with starts and steps from PET-MAD (96 atoms): 124 s on 8 vCPUs (Intel Xeon).", "one route's r²SCAN+rVV10 relaxations and elastic bands in our DFT code, with starts and steps from PET-MAD (96 atoms): 1,440 s on 8 vCPUs (Intel Xeon).", "r²SCAN+rVV10 single points in our DFT code, with a search for lower electronic states and Bader charges (96 atoms): 448 s on 8 vCPUs (Intel Xeon).", "the phases, bands and saddle relaxed again in r²SCAN, in our DFT code, with steps from PET-MAD (96 atoms): 490 s on 8 vCPUs (Intel Xeon).", "r²SCAN single points in our DFT code, with a search for lower electronic states (96 atoms): 338 s on 8 vCPUs (Intel Xeon).", "the phases, bands and saddle relaxed again in PBEsol, in our DFT code, with steps from PET-MAD (96 atoms): 323 s on 8 vCPUs (Intel Xeon).", "PBEsol single points in our DFT code, with a search for lower electronic states (96 atoms): 84 s on 8 vCPUs (Intel Xeon).", "the phases, bands and saddle relaxed again in LDA, in our DFT code, with steps from PET-MAD (96 atoms): 338 s on 8 vCPUs (Intel Xeon).", "LDA single points in our DFT code, with a search for lower electronic states (96 atoms): 105 s on 8 vCPUs (Intel Xeon).", "HSE06 single points in our DFT code, with a search for lower electronic states (96 atoms): 25 s on one H100."]}